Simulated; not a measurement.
{"series": "Core levels after a step on α-cristobalite SiO₂(101) with 4.9 single silanols per nm²: first AlL₃ binds at O–H and loses L as HL; and in this step O₃ enters a C–H bond of the grafted group's L", "what_changes": "the ligand L", "about": "These values are gathered from the members' own records, and the series may have further members that aren't given here. A pair of members is compared in the methods that have both. The methods disagree on it if two put it in opposite orders, each by more than any stated margin, and it's otherwise too close to tell if one is within that margin. Signs are counted likewise. A percentage is null where the mean size is within the margin. Agreement between methods doesn't show that they're right.", "quantities": [{"quantity": "Al 2p3/2 binding energy from the clean face's vacuum level, in eV", "methods_and_checks": ["Plane-wave PAW DFT in VASP 6.6.1, as the difference of total energies with and without a core hole, corrected on a surface for the hole's periodic images. Each functional takes the same structure, which r²SCAN+rVV10 in our DFT code relaxed, mostly from a learned potential's proposal. Each element's binding energies are tied to one measured line, so the functionals' agreement on their size shows little, and it's their changes between members that test them. The runs have a frozen core, and on our test molecules r²SCAN's 2p shifts of Al, Si, P and S were on average 6 to 7% larger than all-electron PySCF's, by up to 0.6 eV, and some metals' were off by as large a share or more. A small shift whose initial- and final-state parts nearly cancel can be off by a larger one. A member with unlike atoms of an element gives the sort that its note names. Unless the quantity names an element, that atom can be of another element from one member to the next, as the one that binds comes first. Outside metals each face has its own zero, its vacuum level, so a change of binding energy between faces includes that of their potentials, and spectra wouldn't show it as it stands. Members can differ in their site and coverage, and their own records have the known errors."], "members": [{"member": "Et", "note": "2p3/2 of Al in C4H10AlO3, bonded to 2 C, and to 2 O of the surface; its sort is unchecked against measurements", "r²SCAN": 79.05, "HSE06": 79.01, "PBEsol": 78.93}, {"member": "Me", "note": "2p3/2 of Al in C2H6AlO3, bonded to 2 C, and to 2 O of the surface; its sort is unchecked against measurements", "r²SCAN": 79.37, "HSE06": 79.32, "PBEsol": 79.25}], "agreement": {"margin": 0.1, "all methods": {"on_each_member's_sign": {"agree": 2, "disagree": 0}, "on_each_pair's_order": {"agree": 1, "disagree": 0}}, "HSE06 against r²SCAN": {"on_each_member's_sign": {"agree": 2, "disagree": 0}, "on_each_pair's_order": {"agree": 1, "disagree": 0}, "mean_difference": -0.045, "mean_absolute_difference_as_percent_of_the_mean_size": 0.1, "mean_absolute_difference_in_changes_between_members_as_percent_of_their_mean_size": 3.1}, "PBEsol against r²SCAN": {"on_each_member's_sign": {"agree": 2, "disagree": 0}, "on_each_pair's_order": {"agree": 1, "disagree": 0}, "mean_difference": -0.12, "mean_absolute_difference_as_percent_of_the_mean_size": 0.2, "mean_absolute_difference_in_changes_between_members_as_percent_of_their_mean_size": 0.0}}}, {"quantity": "O 1s binding energy from the clean face's vacuum level, in eV", "methods_and_checks": ["Plane-wave PAW DFT in VASP 6.6.1, as the difference of total energies with and without a core hole, corrected on a surface for the hole's periodic images. Each functional takes the same structure, which r²SCAN+rVV10 in our DFT code relaxed, mostly from a learned potential's proposal. Each element's binding energies are tied to one measured line, so the functionals' agreement on their size shows little, and it's their changes between members that test them. The runs have a frozen core, and on our test molecules r²SCAN's 2p shifts of Al, Si, P and S were on average 6 to 7% larger than all-electron PySCF's, by up to 0.6 eV, and some metals' were off by as large a share or more. A small shift whose initial- and final-state parts nearly cancel can be off by a larger one. A member with unlike atoms of an element gives the sort that its note names. Unless the quantity names an element, that atom can be of another element from one member to the next, as the one that binds comes first. Outside metals each face has its own zero, its vacuum level, so a change of binding energy between faces includes that of their potentials, and spectra wouldn't show it as it stands. Members can differ in their site and coverage, and their own records have the known errors."], "members": [{"member": "Et", "note": "1s of O in C4H10AlO3, bonded to H and O; its own record has a doubt; its sort is unchecked against measurements. Its energy was slow to settle, probably as electrons drifted into a level that the hole pulls down, so every functional's value may include some or all of that transfer.", "HSE06": 539.1, "PBEsol": 538.87}, {"member": "Me", "note": "1s of O in C2H6AlO3, bonded to H and O; its own record has a doubt; its sort is unchecked against measurements. Its energy was slow to settle, probably as electrons drifted into a level that the hole pulls down, so every functional's value may include some or all of that transfer.", "r²SCAN": 539.41, "HSE06": 539.56, "PBEsol": 539.39}]}, {"quantity": "C 1s binding energy from the clean face's vacuum level, in eV", "methods_and_checks": ["Plane-wave PAW DFT in VASP 6.6.1, as the difference of total energies with and without a core hole, corrected on a surface for the hole's periodic images. Each functional takes the same structure, which r²SCAN+rVV10 in our DFT code relaxed, mostly from a learned potential's proposal. Each element's binding energies are tied to one measured line, so the functionals' agreement on their size shows little, and it's their changes between members that test them. The runs have a frozen core, and on our test molecules r²SCAN's 2p shifts of Al, Si, P and S were on average 6 to 7% larger than all-electron PySCF's, by up to 0.6 eV, and some metals' were off by as large a share or more. A small shift whose initial- and final-state parts nearly cancel can be off by a larger one. A member with unlike atoms of an element gives the sort that its note names. Unless the quantity names an element, that atom can be of another element from one member to the next, as the one that binds comes first. Outside metals each face has its own zero, its vacuum level, so a change of binding energy between faces includes that of their potentials, and spectra wouldn't show it as it stands. Members can differ in their site and coverage, and their own records have the known errors."], "members": [{"member": "Et", "note": "1s of C in C4H10AlO3, bonded to 2 H, O and C; its sort is unchecked against measurements", "r²SCAN": 291.58, "HSE06": 291.67, "PBEsol": 291.53}, {"member": "Me", "note": "1s of C in C2H6AlO3, bonded to 3 H and Al; its sort is unchecked against measurements", "r²SCAN": 289.22, "HSE06": 289.26, "PBEsol": 289.32}], "agreement": {"margin": 0.1, "all methods": {"on_each_member's_sign": {"agree": 2, "disagree": 0}, "on_each_pair's_order": {"agree": 1, "disagree": 0}}, "HSE06 against r²SCAN": {"on_each_member's_sign": {"agree": 2, "disagree": 0}, "on_each_pair's_order": {"agree": 1, "disagree": 0}, "mean_difference": 0.065, "mean_absolute_difference_as_percent_of_the_mean_size": 0.0, "mean_absolute_difference_in_changes_between_members_as_percent_of_their_mean_size": 2.1}, "PBEsol against r²SCAN": {"on_each_member's_sign": {"agree": 2, "disagree": 0}, "on_each_pair's_order": {"agree": 1, "disagree": 0}, "mean_difference": 0.025, "mean_absolute_difference_as_percent_of_the_mean_size": 0.0, "mean_absolute_difference_in_changes_between_members_as_percent_of_their_mean_size": 6.4}}}, {"quantity": "shift from the substrate's own line, of a surface atom that the species has changed, in eV", "methods_and_checks": ["Plane-wave PAW DFT in VASP 6.6.1, as the difference of total energies with and without a core hole, corrected on a surface for the hole's periodic images. Each functional takes the same structure, which r²SCAN+rVV10 in our DFT code relaxed, mostly from a learned potential's proposal. Each element's binding energies are tied to one measured line, so the functionals' agreement on their size shows little, and it's their changes between members that test them. The runs have a frozen core, and on our test molecules r²SCAN's 2p shifts of Al, Si, P and S were on average 6 to 7% larger than all-electron PySCF's, by up to 0.6 eV, and some metals' were off by as large a share or more. A small shift whose initial- and final-state parts nearly cancel can be off by a larger one. A member with unlike atoms of an element gives the sort that its note names. Unless the quantity names an element, that atom can be of another element from one member to the next, as the one that binds comes first. Outside metals each face has its own zero, its vacuum level, so a change of binding energy between faces includes that of their potentials, and spectra wouldn't show it as it stands. Members can differ in their site and coverage, and their own records have the known errors."], "members": [{"member": "Et", "note": "1s of surface O bonded to Si, and to Al of the species; its sort is unchecked against measurements", "r²SCAN": -1.24, "HSE06": -1.28, "PBEsol": -1.21}, {"member": "Me", "note": "1s of surface O bonded to Si, and to Al of the species; its sort is unchecked against measurements", "r²SCAN": -1.15, "HSE06": -1.19, "PBEsol": -1.1}], "agreement": {"margin": 0.1, "all methods": {"on_each_member's_sign": {"agree": 2, "disagree": 0}, "on_each_pair's_order": {"agree": 0, "disagree": 0, "too_close_to_tell": 1}}, "HSE06 against r²SCAN": {"on_each_member's_sign": {"agree": 2, "disagree": 0}, "on_each_pair's_order": {"agree": 0, "disagree": 0, "too_close_to_tell": 1}, "mean_difference": -0.04, "mean_absolute_difference_as_percent_of_the_mean_size": 3.3, "mean_absolute_difference_in_changes_between_members_as_percent_of_their_mean_size": null}, "PBEsol against r²SCAN": {"on_each_member's_sign": {"agree": 2, "disagree": 0}, "on_each_pair's_order": {"agree": 0, "disagree": 0, "too_close_to_tell": 1}, "mean_difference": 0.04, "mean_absolute_difference_as_percent_of_the_mean_size": 3.3, "mean_absolute_difference_in_changes_between_members_as_percent_of_their_mean_size": null}}}]}